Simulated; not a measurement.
{"material": "amorphous SnO₂", "defect": "Ti in place of Sn", "method": "These results are calculated by density functional theory, in the hybrid HSE06 unless a key names another functional. The film is modelled by 6 periodic cells, with no surface, which were chosen from 8 for a low energy and a wide gap. First the learned potential PET-MAD-S 1.6 quenched them from the melt at about 60 K/ps, with springs to keep hot anions from pairing. r²SCAN then aged each by keeping whichever of over 100 local disturbances lowered it, and r²SCAN+rVV10 relaxed it to zero stress. Plain r²SCAN then relaxed its atoms once more. Each site is a random Sn atom of a cell. The film only relaxes about the defect, and isn't melted or annealed with it, so an impurity that was there during growth may be bonded otherwise. Our plane-wave PAW DFT code relaxed each charge at fixed volume and spin, first in r²SCAN (500 eV) from distorted starts and from the neighbouring charges' structures, and then in HSE06 (450 eV) from the best of those, at the k-point (¼, ¼, ¼), with Γ too for the band edges. Spin–orbit coupling and zero-point motion are left out. Charged cells have Kumagai and Oba's correction, and vertical levels that of Gake et al., both in our own code, with the film's dielectric constants from perturbation theory in r²SCAN, at Γ in one to three of its cells.", "known_error": "In our tests, mostly on vacancies, H and main-group guests in oxides and nitrides, a site's thermodynamic level in HSE06 moved by 0.05 eV in VASP at the same structures (root mean square), by 0.2 in a cell four times as large, and by 0.2 with 60% more starts, which moved a mean of six sites by 0.1. Most hardly moved, and a few by 1 eV or more. Those starts moved HSE06's vertical levels by 0.4 eV, and formation energies in both HSE06 and r²SCAN by 0.2, apart from two sites in Si₃N₄. Where we compared them, HSE06's gaps of such cells lay from about 1.5 eV under measured ones (SiO₂ and AlN) to about 1 over (Nb₂O₅), so whether a level near an edge is in a real film's gap isn't settled.", "check_against_measurements": "In HSE06, eleven vertical levels in amorphous oxides were 0.9 eV from measured absorption, photoemission and detrapping energies (root mean square), which misses our bar of 0.6, though an absorption also has the attraction that these leave out. The error in a change was 1.2 eV, against 2.1 for predicting none. HSE06's thermodynamic levels in two silicate glasses failed against redox potentials in melts: under 80% of pairs were in order, and changes were worse than predicting none. A melt compensates each charge and these cells don't, and the errors follow the defect's charge, by about 1 eV for each unit.", "definitions": "A level is the Fermi level at which two relaxed charges are equal in energy, whatever barrier lies between them. A vertical level keeps the atoms of its first charge, and has no attraction between electron and hole. Each method's edges are its own highest filled and lowest empty levels of the same cell with nothing added. They can be tail states, and they and the film's own traps can lie on the miscoordinated atoms that a fast quench leaves. U is the level at which a charge gains an electron less that at which it loses one. It is given only at sites where every carrier is on or beside the defect, and the spin on the Ti changes in both steps with no bond between anions made or broken, so its mean needn't be the difference of the mean levels. A carrier counts as spread if under about half of it lies in a sphere of 15 atoms' volume. So small a cell can't hold a shallow, hydrogen-like state. A state with no unpaired electron is spin-restricted. Each method has its own state of each charge, which is the lowest that it found, except that one with a spread carrier has to be 0.7 eV lower to count, and one with a carrier trapped elsewhere 0.5 eV. Charges that weren't tried can be lower, as the film itself can trap further carriers. A bond is any contact within 0.45 Å of the covalent radii's sum that no third atom bridges at over 80°. Formation energies have the Fermi level at the method's own valence edge, and exchange atoms with ω-Ti and grey Sn. They leave out what the glass itself gained, where undoing the defect shows a gain. If the Ti held all the change, its formal valence would be the charge plus 4.", "charges_tried": ["+1", "0", "−1", "−2"], "sites": 6, "levels": [{"charges": "+1/0", "above_valence_edge_in_hse06_ev": {"mean": 0.93, "standard_deviation": 0.18, "sites": 6}, "below_conduction_edge_in_hse06_ev": {"mean": 1.37, "standard_deviation": 0.16, "sites": 6}, "above_valence_edge_by_site_in_hse06_ev": [0.87, 0.9, 1.15, 0.83, 0.7, 1.16], "above_valence_edge_where_all_carriers_are_on_or_beside_the_defect_in_hse06_ev": {"mean": 0.91, "standard_deviation": 0.19, "sites": 4}, "above_valence_edge_in_r2scan_ev": {"mean": 0.19, "standard_deviation": 0.14, "sites": 6}, "notes_on_hse06": ["At 4 of the 6 sites the spin changes on the atoms beside the Ti, and hardly on the Ti itself.", "At 2 of the 6 sites a carrier lies mainly on the film's atoms beyond the defect's first neighbours at charge +1, in a trap that the film has anyway or that the defect made."]}, {"charges": "0/−1", "above_valence_edge_in_hse06_ev": {"mean": 3.65, "standard_deviation": 0.04, "sites": 2}, "below_conduction_edge_in_hse06_ev": {"mean": -1.31, "standard_deviation": 0.02, "sites": 2}, "above_valence_edge_by_site_in_hse06_ev": [null, null, 3.67, null, 3.62, null], "notes_on_hse06": ["At 4 of the 6 sites there is no value, as a carrier is spread over the cell at charge −1.", "At 2 of the 6 sites it lies above the conduction edge, so charge −1 is at best metastable."]}, {"charges": "−1/−2", "above_valence_edge_in_hse06_ev": null, "below_conduction_edge_in_hse06_ev": null, "above_valence_edge_by_site_in_hse06_ev": [null, null, null, null, null, null], "notes_on_hse06": ["At 4 of the 6 sites there is no value, as a carrier is spread over the cell at charge −1 and −2.", "At 2 of the 6 sites there is no value, as a carrier is spread over the cell at charge −2."]}], "vertical_levels": [{"from_charge": "+1", "to_charge": "0", "above_valence_edge_in_hse06_ev": {"mean": 2.46, "standard_deviation": 0.43, "sites": 4}, "below_conduction_edge_in_hse06_ev": {"mean": -0.15, "standard_deviation": 0.42, "sites": 4}, "above_valence_edge_by_site_in_hse06_ev": [2.35, 2.46, null, null, 2.0, 3.04], "notes_on_hse06": ["At 2 of the 6 sites it lies within the conduction band.", "At 2 of the 6 sites there is no value, as a carrier lay away from the defect, the orbital nearest the gap wasn't the defect's, the changed state wasn't found on it, or a calculation failed. The mean leaves such sites out."]}, {"from_charge": "0", "to_charge": "+1", "above_valence_edge_in_hse06_ev": {"mean": -0.2, "sites": 1}, "below_conduction_edge_in_hse06_ev": {"mean": 2.62, "sites": 1}, "above_valence_edge_by_site_in_hse06_ev": [-0.2, null, null, null, null, null], "notes_on_hse06": ["At 1 of the 6 sites it lies within the valence band.", "At 5 of the 6 sites there is no value, as a carrier lay away from the defect, the orbital nearest the gap wasn't the defect's, the changed state wasn't found on it, or a calculation failed. The mean leaves such sites out."]}, {"from_charge": "−1", "to_charge": "0", "above_valence_edge_in_hse06_ev": {"mean": 2.52, "standard_deviation": 0.05, "sites": 2}, "below_conduction_edge_in_hse06_ev": {"mean": -0.18, "standard_deviation": 0.11, "sites": 2}, "above_valence_edge_by_site_in_hse06_ev": [null, null, 2.48, null, 2.55, null], "notes_on_hse06": ["At 4 of the 6 sites there is no value, as a carrier lay away from the defect, the orbital nearest the gap wasn't the defect's, the changed state wasn't found on it, or a calculation failed. The mean leaves such sites out.", "At 2 of the 6 sites it lies within the conduction band."]}], "states_in_hse06": [{"charge": "+1", "sites_by_where_its_carriers_lie": {"on or beside the defect": 4, "some trapped elsewhere in the film": 2}, "sites_where_it_is_the_lowest_of_the_charges_tried_somewhere_in_the_gap": 6, "sites_by_unpaired_electrons": {"1": 6}, "sites_by_element_with_most_spin": {"O": 6}, "the_guests_spin_and_bonds_are_of": "the 4 of these sites with no carrier elsewhere", "spin_on_the_added_Ti_where_the_state_has_unpaired_electrons": {"mean": -0.03, "standard_deviation": 0.02, "sites": 4}, "bonds_of_the_added_Ti": {"O": {"mean_number": 6.0, "mean_length_angstrom": 2.0}}, "formation_energy_in_r2scan_ev": {"mean": -4.48, "standard_deviation": 0.18, "sites": 6}}, {"charge": "0", "sites_where_it_is_the_lowest_of_the_charges_tried_somewhere_in_the_gap": 6, "sites_by_unpaired_electrons": {"0": 6}, "bonds_of_the_added_Ti": {"O": {"mean_number": 5.8, "mean_length_angstrom": 2.01}}, "formation_energy_in_r2scan_ev": {"mean": -4.29, "standard_deviation": 0.13, "sites": 6}}, {"charge": "−1", "sites_by_where_its_carriers_lie": {"some spread over the cell": 4, "on or beside the defect": 2}, "sites_where_it_is_the_lowest_of_the_charges_tried_somewhere_in_the_gap": 0, "sites_by_unpaired_electrons": {"1": 2}, "sites_by_element_with_most_spin": {"Ti": 2}, "spin_on_the_added_Ti_where_the_state_has_unpaired_electrons": {"mean": 0.88, "standard_deviation": 0.05, "sites": 2}, "bonds_of_the_added_Ti": {"O": {"mean_number": 6.0, "mean_length_angstrom": 2.14}}}, {"charge": "−2", "sites_by_where_its_carriers_lie": {"some spread over the cell": 6}, "sites_where_it_is_the_lowest_of_the_charges_tried_somewhere_in_the_gap": 0}], "film": {"cells": 6, "atoms_in_a_cell": {"O": 70, "Sn": 35}, "atoms_of_all_its_cells_by_number_of_bonds_in_r2scan": {"O": {"2": 32, "3": 369, "4": 19}, "Sn": {"5": 31, "6": 161, "7": 18}}, "density_in_r2scan_rvv10_g_per_cm3": 6.65, "static_dielectric_constant_in_r2scan": 14.85, "electronic_dielectric_constant_in_r2scan": 4.44, "gap_in_hse06_ev": 2.31, "gap_in_r2scan_ev": 1.22, "cells_found_to_trap_one_hole_stably_with_nothing_added_in_hse06": "6 of 6", "level_of_that_hole_above_valence_edge_in_hse06_ev": {"mean": 0.95, "standard_deviation": 0.16, "sites": 6}, "cells_found_to_trap_one_electron_stably_with_nothing_added_in_hse06": "0 of 6"}, "run_times": ["a batch of r²SCAN relaxations in our DFT code, 95 runs (105 atoms): 14 to 886 s each on 16 vCPUs (AMD EPYC).", "a batch of r²SCAN single points in our DFT code, 6 runs (105 atoms): 9 to 14 s each on 16 vCPUs (AMD EPYC).", "a batch of HSE06 relaxations in our DFT code, 40 runs (105 atoms): 78 to 2,757 s each on 16 vCPUs (AMD EPYC).", "a batch of HSE06 single points in our DFT code, 11 runs (105 atoms): 34 to 342 s each on 16 vCPUs (AMD EPYC, Intel Xeon)."]}